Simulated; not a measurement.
{"formula": "UTiNb2O10", "space_group": "Fddd", "property": "Seebeck coefficient against doping and temperature", "of": {"carriers": "holes"}, "method": {"name": "Boltzmann equation at a constant relaxation time, on r²SCAN's bands with spin–orbit coupling", "program": "The DFT code and BoltzTraP2 26.3.1", "known_error": "In our only tests with gaps over 1 eV in r²SCAN, on three oxides and TiCoSb, whose gaps reach 2.2 eV, it fell short of all 14 measured coefficients, typically by a third. Our checks add no k-points between the lines that a note describes, so a value can occasionally be off by several times what they show, above all where many bands cross near an edge, as in a supercell."}, "notes": ["Each mass is that of one parabolic band with as many holes and the same conductivity or Seebeck coefficient.", "The values without an axis are for grains of all orientations side by side.", "While one sign of carrier conducts, the coefficient depends on how the relaxation time changes with energy, and not on its length. The second set of values has scattering in proportion to the density of states, which in doped crystals missed measurements by more, nearly always falling short, and sometimes had the wrong sign.", "Doping only moves the Fermi level in the static crystal's bands, which is crude at 10²¹ per cm³. Phonon drag and polarons are left out, and whether the crystal can be so doped or so heated isn't calculated.", "The remaining notes are on the crystal's structure and ground state.", "Where empty 5f levels set the gap, that in r²SCAN can be far narrower than a hybrid functional's, and we haven't tested it against measurement.", "With spin–orbit coupling a gap in r²SCAN is usually too narrow, so it needn't be nearer the real one than the gap without."], "caution": "Some of these results are doubtful; see the notes after them.", "structure": {"origin_choice": 2, "cell": {"a": 7.239, "b": 12.479, "c": 16.902}, "sites": [["U", "8a", 0.125, 0.125, 0.125], ["Ti", "8b", 0.125, 0.125, 0.625], ["Nb", "16g", 0.125, 0.125, 0.4029], ["O", "16f", 0.125, 0.3289, 0.125], ["O", "16g", 0.125, 0.125, 0.0197], ["O", "16g", 0.125, 0.125, 0.5085], ["O", "32h", 0.0746, 0.2735, 0.8744]], "relaxed_in": "r²SCAN", "starting_structure": "a calculated one from the Materials Project"}, "values": {"net_doping_per_cm3": [1e+18, 1e+19, 1e+20, 1e+21], "seebeck_coefficient_microvolt_per_K": {"300 K": [752, 553, 356, 162], "600 K": [823, 624, 426, 230], "900 K": [870, 672, 474, 278]}, "seebeck_coefficient_with_scattering_by_density_of_states_microvolt_per_K": {"300 K": [706, 507, 311, 130], "600 K": [815, 617, 419, 231], "900 K": [872, 674, 476, 282]}, "seebeck_coefficient_by_axis_microvolt_per_K": {"a": {"300 K": [743, 545, 347, 149], "600 K": [816, 618, 420, 225], "900 K": [877, 678, 480, 287]}, "b": {"300 K": [766, 568, 369, 169], "600 K": [830, 632, 433, 237], "900 K": [878, 680, 482, 286]}, "c": {"300 K": [749, 551, 354, 166], "600 K": [822, 624, 426, 230], "900 K": [863, 664, 466, 269]}}, "conductivity_over_relaxation_time_1e18_per_ohm_m_s": {"300 K": [0.0039, 0.039, 0.39, 3.4], "600 K": [0.0026, 0.026, 0.25, 2.4], "900 K": [0.0021, 0.021, 0.21, 2.1]}, "conductivity_over_relaxation_time_by_axis_1e18_per_ohm_m_s": {"a": {"300 K": [0.0034, 0.034, 0.33, 2.9], "600 K": [0.002, 0.02, 0.2, 1.9], "900 K": [0.0017, 0.017, 0.17, 1.6]}, "b": {"300 K": [0.0027, 0.027, 0.27, 2.6], "600 K": [0.0019, 0.019, 0.19, 1.8], "900 K": [0.0017, 0.017, 0.17, 1.6]}, "c": {"300 K": [0.0056, 0.056, 0.55, 4.8], "600 K": [0.0037, 0.037, 0.37, 3.4], "900 K": [0.003, 0.03, 0.3, 2.9]}}, "fermi_level_below_the_valence_band_top_eV": {"300 K": [-0.17, -0.11, -0.05, 0.02], "600 K": [-0.4, -0.28, -0.16, -0.03], "900 K": [-0.64, -0.46, -0.28, -0.09]}, "conductivity_mass_in_electron_masses": {"300 K": [7.2, 7.2, 7.3, 8.2], "600 K": [11, 11, 11, 12], "900 K": [13, 13, 13, 14]}, "seebeck_mass_in_electron_masses": {"300 K": [7.4, 7.4, 7.3, 6.8], "600 K": [6.4, 6.4, 6.4, 6.2], "900 K": [6.2, 6.2, 6.2, 6.1]}, "highest_power_factor_over_relaxation_time_1e10_W_per_m_K2_s": {"300 K": 9.2, "600 K": 13, "900 K": 16}, "doping_at_that_power_factor_per_cm3": {"300 K": 8e+20, "600 K": 1e+21, "900 K": 1e+21}, "seebeck_coefficient_at_that_power_factor_microvolt_per_K": {"300 K": 184, "600 K": 230, "900 K": 278}, "gap_of_these_bands_eV": 2.3}, "ground_state": {"method": "r²SCAN", "program": "dft", "energy_above_hull_meV_per_atom": 0, "magnetic_order": "none"}, "notes_on_the_results": {"notes": ["Those differ slightly, which adds to the error of any difference between the runs, and can by itself fail a check.", "The holes are so heavy that they may hop rather than move in bands, which the calculation assumes.", "The bands have a gap of 2.30 eV, against a gap of 2.51 eV without spin–orbit coupling. r²SCAN puts empty f bands too low and filled ones too high, so these results would be unreliable if the narrow f bands of U lay near a band edge, which this calculation doesn't tell.", "Within 0.3 eV of their top, the valence bands have maxima at Γ (one valley), at the zone-boundary point k = (0, 0, 1) (one valley, 0.01 eV lower), at the zone-boundary point k = (0, 0, 1) (one valley, 0.03 eV lower), at the zone-boundary point k = (0, 1, 0) (one valley, 0.09 eV lower) and further off at other points. Here k is in the reciprocal axes of the conventional cell. Valleys with a barrier of under 15 meV between them count as one. Where two bands cross, the interpolation can make the crossing look like a valley.", "The sums count the calculated bands' states within 1.2 eV of the band edges, with BoltzTraP2's limit on the Fermi function's argument (fd._FD_XMAX) set to 60. For the second set, our script finds the mean squared velocity at each energy in bins of 0.005 meV, on up to eight randomly shifted k-meshes.", "BoltzTraP2 interpolated the bands from 176 k-points that symmetry leaves distinct, and misses further points near the edges by about 1 meV. The crystal's lattice planes lie up to 8.5 Å apart, so each k-point near a band edge was put on a line of 20 across the zone, at right angles to those planes. As a check, the sums were repeated with lines of half as many, and with a Fourier series that is smoother from one line to the next, each time with other random shifts. That changes the given tables of Seebeck coefficients and conductivities by 5% or less, with a coefficient's size taken as at least 86 μV/K and at most 500.", "The highest power factor is sought among the dopings of 10¹⁷ to 10²¹ per cm³ that give the coefficient the carriers' own sign, and leave the Fermi level within 0.5 eV of the gap. At 600 and 900 K it is still rising at one of those limits."]}, "run_times": {"this_property": ["r²SCAN+SOC single point with band energies, 2 runs (28 atoms, 32 k-points): 26 s (bands at 46 k-points) and 56 s (bands at 27 k-points) on 16 vCPUs.", "r²SCAN+SOC single point with band energies (28 atoms, 32 k-points, bands at 137 k-points): 19 min on 16 vCPUs (Intel Xeon).", "BoltzTraP2, band interpolation and Boltzmann transport, 3 runs (28 atoms, 25 bands): from 28 s (92 irreducible k-points) to 35 s (176 irreducible k-points) on 4 vCPUs (AMD EPYC), summing to 96 s.", "BoltzTraP2, band interpolation and search for valleys (28 atoms, 25 bands, 45 irreducible k-points): 3 s on 4 vCPUs (AMD EPYC).", "Together these used 5.6 vCPU-hours."]}}